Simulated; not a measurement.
{"formula": "LiTaIrGa", "space_group": "F-43m", "property": "refractive index and optical absorption", "method": {"name": "r²SCAN by independent particles, moved to HSE06's gap, without excitons, local fields, phonons or spin–orbit coupling", "program": "dft", "known_error": "In our tests on 54 crystals with direct gaps over 1.2 eV, it missed the refractive index measured below the gap by 3% on average, while Abbe numbers were about a quarter too high, and absorption near the edge was often only half the measured."}, "notes": ["If p, d or f levels of Ir form a band edge, spin–orbit coupling mixes them, which can brighten a weak or forbidden transition, though not one that parity forbids.", "The onsets share the error of HSE06's gap. In our tests on nine compounds of Pd, Pt or Ir without moments, none an oxide, fluoride or chloride, HSE06 missed the measured gap by 0.3 eV on average, either way.", "The remaining notes are on the crystal's structure and ground state.", "In an intermetallic compound, boride, carbide or silicide of a transition metal, the gap in r²SCAN can be too wide as well as too narrow."], "caution": "Some of these results are doubtful; see the notes after them.", "values": {"refractive_index_at_long_wavelengths": 4.1, "electronic_permittivity": 16.8, "refractive_index_at_589_nm": 5.45, "abbe_number": null, "onset_of_direct_absorption_at_1_per_μm_eV": 2.09, "onset_above_band_gap_eV": 0.64, "onset_of_direct_absorption_at_10_per_μm_eV": 2.3, "direct_absorption_at_589_nm_per_μm": 2.0, "efficiency_of_an_ideal_solar_cell_0.5_μm_thick_by_direct_absorption_percent": 13.0}, "structure": {"cell": {"a": 6.117}, "sites": [["Li", "4a", 0, 0, 0], ["Ta", "4c", 0.25, 0.25, 0.25], ["Ir", "4b", 0.5, 0.5, 0.5], ["Ga", "4d", 0.75, 0.75, 0.75]], "relaxed_in": "r²SCAN", "starting_structure": "a calculated one from the Open Quantum Materials Database"}, "ground_state": {"method": "r²SCAN", "program": "dft", "energy_above_hull_meV_per_atom": 0, "magnetic_order": "none"}, "notes_on_the_results": {"notes": ["Every transition is moved up by 0.36 eV, which makes the least direct gap 2.09 eV, as in HSE06. The band gap in HSE06 is 1.45 eV, and without phonons nothing is absorbed between the two.", "The transition across r²SCAN's least direct gap, at W, is weak: its Kane energy 2|p|²/m is 0.87 eV, as a mean over polarisations. The first transition at that point whose mean Kane energy is 1 eV or more lies 0.38 eV higher.", "Up to 9 eV, the mean ε₂, smoothed by 0.1 eV, has peaks of 32 at 3.0 eV, 21 at 5.3 eV and 18 at 6.3 eV.", "Light of 589 nm lies above the direct gap, so the index there is the real part of a complex one, which we haven't tested and which can change fast with the wavelength. The index rises by 1.4134 from 656 to 486 nm, for an Abbe number of 3.2, which doesn't count, since the crystal absorbs at or near those wavelengths.", "Sunlight (AM1.5G) offers 30.7 mA/cm² above the band gap of 1.45 eV, of which a film 500 nm thick on a mirror, with no reflection at its front, absorbs 12.5 by direct transitions. With only the radiative loss of a perfect absorber with that gap, a film's efficiency would be 13.0%. With so indirect a gap a real film also absorbs with a phonon's help, as silicon does, and could be far more efficient.", "Spin–orbit coupling, which is left out, narrows the least direct gap by 0.10 eV, and may move the onsets by as much."]}, "run_times": {"this_property": ["HSE06 single point with band energies (4 atoms, 7×7×7 k-mesh, bands at 4 k-points): 15 s on 16 vCPUs (Intel Xeon).", "r²SCAN single point with independent-particle optics (4 atoms, 7×7×7 k-mesh, 46 bands, k·p interpolation between the k-points): 8 s on 4 vCPUs (AMD EPYC).", "r²SCAN single point with independent-particle optics (4 atoms, 7×7×7 k-mesh, 1 k-point for the optics, 17 empty bands): 6 s on 4 vCPUs (AMD EPYC).", "Together these used 4.9 vCPU-minutes."]}}